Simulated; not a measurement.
{"formula": "NdSm2Tb5", "space_group": "Pbam", "property": "plasma frequency and Fermi velocity", "method": {"name": "r²SCAN", "program": "Our DFT code and BoltzTraP2 26.3.1", "known_error": "In our tests on 28 metals, its plasma frequencies missed the measured ones by 13% in the median and were mostly too high, most of all in the magnets Fe and FeSn, at 1.7 and 2.6 times the measured."}, "notes": ["BoltzTraP2 interpolated the bands from 1235 irreducible k-points. The sums over the Fermi surface are at 300 K, without spin–orbit coupling. The plasma frequency is Drude's, unscreened. All electrons are taken to have one mean free path λ, which isn't calculated. Correlations that make electrons heavier are left out.", "The remaining notes are on the crystal's structure and ground state.", "Nd, Sm and Tb are calculated as trivalent, with their 4f electrons held in the core, so those moments and levels are left out. Their PAW files are pslibrary's, regenerated with an added f projector that was set by agreement with VASP."], "caution": "Some of these results are doubtful; see the notes after them.", "values": {"plasma_frequency_eV": 3.82, "rms_fermi_velocity_1e5_m_per_s": 3.82, "resistivity_times_mean_free_path_1e-16_ohm_m2": 13.5, "lowest_plasma_frequency_eV": 3.55, "highest_plasma_frequency_eV": 4.27, "resistivity_times_mean_free_path_along_best_axis_1e-16_ohm_m2": 10.5, "resistivity_times_mean_free_path_along_worst_axis_1e-16_ohm_m2": 15.8}, "structure": {"cell": {"a": 7.19, "b": 14.389, "c": 5.078}, "sites": [["Nd", "2a", 0, 0, 0], ["Sm", "4h", 0.2484, 0.3742, 0.5], ["Tb", "2c", 0, 0.5, 0], ["Tb", "4g", 0.0015, 0.7488, 0], ["Tb", "4h", 0.2508, 0.6256, 0.5]], "relaxed_in": "r²SCAN", "starting_structure": "a calculated one from the Alexandria database"}, "ground_state": {"method": "r²SCAN", "program": "our DFT code", "energy_above_hull_meV_per_atom": 26, "magnetic_order_without_4f_moments": "none"}, "notes_on_the_results": {"notes": ["The plasma frequency is 4.27 eV along c, 3.59 along b and 3.55 along a, with a root mean square of 3.82.", "The resistivity times λ is 10.5 × 10⁻¹⁶ Ω m² along c, 15.8 along b and 15.8 along a, with a harmonic mean of 13.5.", "These figures aren't quite converged: between the two densest k-meshes that were used, the lowest, the middle and the highest plasma frequency differ by 0.16, 0.29 and 0.11 eV, and their root mean square by 5%."]}, "run_times": {"this_property": ["Our DFT code, r²SCAN single point with band energies, 10 runs (16 atoms, 80 k-points): from 11 s (bands at 36 k-points) to 2.5 min (bands at 504 k-points) on 16 vCPUs, summing to 10 min.", "BoltzTraP2, band interpolation and Boltzmann transport, 5 runs (16 atoms): from 3 s (16 bands, 36 irreducible k-points) to 13 s (18 bands, 1,235 irreducible k-points) on 4 vCPUs (AMD EPYC), summing to 26 s.", "Together these used 2.8 vCPU-hours."]}}